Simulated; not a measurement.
{"formula": "Ir2Zn2B", "space_group": "Cmcm", "property": "plasma frequency and Fermi velocity", "method": {"name": "r²SCAN", "program": "The DFT code and BoltzTraP2 26.3.1", "known_error": "In our tests on 28 metals, its plasma frequencies missed the measured ones by 13% in the median and were mostly too high, most of all in the magnets Fe and FeSn, at 1.7 and 2.6 times the measured."}, "notes": ["BoltzTraP2 interpolated the bands from 5817 irreducible k-points. The sums over the Fermi surface are at 300 K, without spin–orbit coupling. The plasma frequency is Drude's, unscreened. All electrons are taken to have one mean free path λ, which isn't calculated. Correlations that make electrons heavier are left out."], "structure": {"cell": {"a": 2.818, "b": 26.475, "c": 10.176}, "sites": [["Ir", "4c", 0, 0.3283, 0.25], ["Ir", "4c", 0, 0.5197, 0.25], ["Ir", "8f", 0, 0.3312, 0.5315], ["Ir", "8f", 0, 0.4254, 0.1088], ["Zn", "4a", 0, 0, 0], ["Zn", "4c", 0, 0.18, 0.25], ["Zn", "8f", 0, 0.0887, 0.1193], ["Zn", "8f", 0, 0.239, 0.6105], ["B", "4c", 0, 0.9595, 0.25], ["B", "8f", 0, 0.1388, 0.6054]], "relaxed_in": "r²SCAN", "starting_structure": "a measured one from the Crystallography Open Database"}, "values": {"plasma_frequency_eV": 3.45, "rms_fermi_velocity_1e5_m_per_s": 4.9, "resistivity_times_mean_free_path_1e-16_ohm_m2": 21.5, "lowest_plasma_frequency_eV": 1.71, "highest_plasma_frequency_eV": 4.48, "resistivity_times_mean_free_path_along_best_axis_1e-16_ohm_m2": 12.8, "resistivity_times_mean_free_path_along_worst_axis_1e-16_ohm_m2": 84.4}, "ground_state": {"method": "r²SCAN", "program": "dft", "energy_above_hull_meV_per_atom": 0, "magnetic_order": "none"}, "notes_on_the_results": {"notes": ["The plasma frequency is 4.48 eV along a, 3.57 along c and 1.71 along b, with a root mean square of 3.45. On their own k-mesh, these sums have 0.24 states per eV and atom at the Fermi level.", "The resistivity times λ is 12.8 × 10⁻¹⁶ Ω m² along a, 20.1 along c and 84.4 along b, with a harmonic mean of 21.5."]}, "run_times": {"this_property": ["r²SCAN single point with band energies, 22 runs (30 atoms, 180 k-points): from 37 s (bands at 71 k-points) to 2.5 min (bands at 647 k-points) on 16 vCPUs (AMD EPYC), summing to 36 min.", "BoltzTraP2, band interpolation and Boltzmann transport, 5 runs (30 atoms, 13 bands): from 4 s (71 irreducible k-points) to 27 s (2,120 irreducible k-points) on 4 vCPUs (Intel Xeon), summing to 50 s.", "BoltzTraP2, band interpolation and Boltzmann transport (30 atoms, 13 bands, 5,817 irreducible k-points): 1.7 min on 32 vCPUs (Intel Xeon).", "Together these used 11 vCPU-hours."]}}